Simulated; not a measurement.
{"series": "Loss of X from W(NtBu)2X2 as a radical, in the gas", "what_changes": "the ligand X", "about": "These values are gathered from the members' own records, and the series may have further members that aren't given here. A pair of members is compared in the methods that have both. The methods disagree on it if two put it in opposite orders, each by more than any stated margin, and it's otherwise too close to tell if one is within that margin. Signs are counted likewise. A percentage is null where the mean size is within the margin. Agreement between methods doesn't show that they're right.", "quantities": [{"quantity": "the reaction's enthalpy at 298 K, in kJ/mol", "methods_and_checks": ["Single points, in Gaussian bases, on PBE0-D3(BJ) structures, with shared vibrational and spin–orbit terms. CCSD(T) is in a triple-zeta basis, with MP2's correction to quadruple zeta. A member may never have been made. The check that follows covers only the members that are marked as within it. On 30 measured transition metals' bond enthalpies (nearly all to F, Cl or methyl, and none of them to Zr or Hf), ωB97M-V is off by a mean of 18 kJ/mol (4.8%), and passes the marks that were set beforehand."], "members": [{"member": "W(NtBu)2H2 (X = H)", "ωB97M-V": 338.9, "PBE0-D3(BJ)": 330.2, "r²SCAN-D4": 334.4, "ωB97M(2)": 342.6, "CCSD(T)": 340.2}, {"member": "W(NtBu)2Me2 (X = Me)", "note": "It's within the check.", "ωB97M-V": 329.4, "PBE0-D3(BJ)": 326.6, "r²SCAN-D4": 314.3, "ωB97M(2)": 334.7}, {"member": "W(NtBu)2Et2 (X = Et)", "note": "It's within the check.", "ωB97M-V": 312.8, "PBE0-D3(BJ)": 307.8, "r²SCAN-D4": 295.6, "ωB97M(2)": 320.9}, {"member": "W(NtBu)2F2 (X = F)", "note": "It's within the check.", "ωB97M-V": 561.2, "PBE0-D3(BJ)": 558.4, "r²SCAN-D4": 577.1, "ωB97M(2)": 565.7, "CCSD(T)": 562.9}, {"member": "W(NtBu)2Cl2 (X = Cl)", "note": "It's within the check.", "ωB97M-V": 434.8, "PBE0-D3(BJ)": 442.6, "r²SCAN-D4": 449.5, "ωB97M(2)": 446.1, "CCSD(T)": 436.0}, {"member": "W(NtBu)2Br2 (X = Br)", "note": "It's within the check.", "ωB97M-V": 363.7, "PBE0-D3(BJ)": 381.5, "r²SCAN-D4": 386.8, "ωB97M(2)": 389.5}, {"member": "W(NtBu)2I2 (X = I)", "note": "It's within the check.", "ωB97M-V": 294.5, "PBE0-D3(BJ)": 316.1, "r²SCAN-D4": 314.8, "ωB97M(2)": 326.8}, {"member": "W(NtBu)2(NH2)2 (X = NH2, amido)", "ωB97M-V": 393.2, "PBE0-D3(BJ)": 392.7, "r²SCAN-D4": 387.6, "ωB97M(2)": 401.3}, {"member": "W(NtBu)2(NMe2)2 (X = NMe2, dimethylamido)", "ωB97M-V": 344.5, "PBE0-D3(BJ)": 344.0, "r²SCAN-D4": 334.7, "ωB97M(2)": 359.8}, {"member": "W(NtBu)2(NEtMe)2 (X = NEtMe, ethylmethylamido)", "ωB97M-V": 344.5, "PBE0-D3(BJ)": 344.0, "r²SCAN-D4": 333.7, "ωB97M(2)": 360.9}, {"member": "W(NtBu)2(NEt2)2 (X = NEt2, diethylamido)", "ωB97M-V": 348.3, "PBE0-D3(BJ)": 346.3, "r²SCAN-D4": 335.6, "ωB97M(2)": 364.0}, {"member": "W(NtBu)2(OH)2 (X = OH, hydroxo)", "ωB97M-V": 463.1, "PBE0-D3(BJ)": 461.8, "r²SCAN-D4": 468.8, "ωB97M(2)": 472.3, "CCSD(T)": 467.1}, {"member": "W(NtBu)2(OMe)2 (X = OMe, methoxo)", "ωB97M-V": 408.8, "PBE0-D3(BJ)": 404.7, "r²SCAN-D4": 407.2, "ωB97M(2)": 422.7}, {"member": "W(NtBu)2(OEt)2 (X = OEt, ethoxo)", "ωB97M-V": 414.7, "PBE0-D3(BJ)": 410.3, "r²SCAN-D4": 412.5, "ωB97M(2)": 429.5}, {"member": "W(NtBu)2(OiPr)2 (X = OiPr, isopropoxo)", "ωB97M-V": 423.9, "PBE0-D3(BJ)": 419.6, "r²SCAN-D4": 420.5, "ωB97M(2)": 437.6}, {"member": "W(NtBu)2(OtBu)2 (X = OtBu, tert-butoxo)", "ωB97M-V": 429.0, "PBE0-D3(BJ)": 424.0, "r²SCAN-D4": 423.6, "ωB97M(2)": 441.1}], "agreement": {"margin": 4.0, "all methods": {"on_each_member's_sign": {"agree": 16, "disagree": 0}, "on_each_pair's_order": {"agree": 109, "disagree": 1, "too_close_to_tell": 10}}, "PBE0-D3(BJ) against ωB97M-V": {"on_each_member's_sign": {"agree": 16, "disagree": 0}, "on_each_pair's_order": {"agree": 115, "disagree": 1, "too_close_to_tell": 4}, "mean_difference": 0.331, "mean_absolute_difference_as_percent_of_the_mean_size": 1.4, "mean_absolute_difference_in_changes_between_members_as_percent_of_their_mean_size": 10.8}, "r²SCAN-D4 against ωB97M-V": {"on_each_member's_sign": {"agree": 16, "disagree": 0}, "on_each_pair's_order": {"agree": 110, "disagree": 1, "too_close_to_tell": 9}, "mean_difference": -0.537, "mean_absolute_difference_as_percent_of_the_mean_size": 2.7, "mean_absolute_difference_in_changes_between_members_as_percent_of_their_mean_size": 19.3}, "ωB97M(2) against ωB97M-V": {"on_each_member's_sign": {"agree": 16, "disagree": 0}, "on_each_pair's_order": {"agree": 115, "disagree": 1, "too_close_to_tell": 4}, "mean_difference": 13.1, "mean_absolute_difference_as_percent_of_the_mean_size": 3.4, "mean_absolute_difference_in_changes_between_members_as_percent_of_their_mean_size": 10.9}, "CCSD(T) against ωB97M-V": {"on_each_member's_sign": {"agree": 4, "disagree": 0}, "on_each_pair's_order": {"agree": 6, "disagree": 0}, "mean_difference": 2.05, "mean_absolute_difference_as_percent_of_the_mean_size": 0.5, "mean_absolute_difference_in_changes_between_members_as_percent_of_their_mean_size": 1.3}}}, {"quantity": "the length of the bond that breaks, in Å", "methods_and_checks": ["Relaxed in PBE0-D3(BJ), in the DFT code. On 33 measured gas-phase bond lengths, PBE0-D3(BJ) is off by a mean of 0.009 Å (0.5%), and passes the marks that were set beforehand."], "members": [{"member": "W(NtBu)2H2 (X = H)", "PBE0-D3(BJ)": 1.733}, {"member": "W(NtBu)2Me2 (X = Me)", "PBE0-D3(BJ)": 2.121}, {"member": "W(NtBu)2Et2 (X = Et)", "PBE0-D3(BJ)": 2.124}, {"member": "W(NtBu)2F2 (X = F)", "PBE0-D3(BJ)": 1.872}, {"member": "W(NtBu)2Cl2 (X = Cl)", "PBE0-D3(BJ)": 2.282}, {"member": "W(NtBu)2Br2 (X = Br)", "PBE0-D3(BJ)": 2.43}, {"member": "W(NtBu)2I2 (X = I)", "PBE0-D3(BJ)": 2.636}, {"member": "W(NtBu)2(NH2)2 (X = NH2, amido)", "PBE0-D3(BJ)": 1.96}, {"member": "W(NtBu)2(NMe2)2 (X = NMe2, dimethylamido)", "PBE0-D3(BJ)": 1.961}, {"member": "W(NtBu)2(NEtMe)2 (X = NEtMe, ethylmethylamido)", "PBE0-D3(BJ)": 1.961}, {"member": "W(NtBu)2(NEt2)2 (X = NEt2, diethylamido)", "PBE0-D3(BJ)": 1.958}, {"member": "W(NtBu)2(OH)2 (X = OH, hydroxo)", "PBE0-D3(BJ)": 1.907}, {"member": "W(NtBu)2(OMe)2 (X = OMe, methoxo)", "PBE0-D3(BJ)": 1.887}, {"member": "W(NtBu)2(OEt)2 (X = OEt, ethoxo)", "PBE0-D3(BJ)": 1.887}, {"member": "W(NtBu)2(OiPr)2 (X = OiPr, isopropoxo)", "PBE0-D3(BJ)": 1.886}, {"member": "W(NtBu)2(OtBu)2 (X = OtBu, tert-butoxo)", "PBE0-D3(BJ)": 1.881}]}]}